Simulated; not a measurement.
{"formula": "SiS2", "space_group": "I2_12_12_1", "property": "band gap", "method": {"name": "HSE06, without phonons or spin–orbit coupling, but for the values that name the coupling", "program": "dft", "known_error": "In our tests on 150 semiconductors to which it gave 1 to 4 eV, HSE06 missed the measured gap by 0.3 eV on average, and was up to about 1 eV too narrow in ionic ones."}, "notes": ["HSE06's band edges were sought on its k-mesh, at points where the ground state's bands lie at or near their edges, and where its own levels pointed to a narrower gap. So a place that symmetry doesn't fix is usually taken from those bands, and is only rough.", "Coordinates of k are in the reciprocal axes of the conventional cell."], "caution": "The crystal's structure or ground state is in some doubt; see the notes after the results.", "structure": {"cell": {"a": 5.188, "b": 5.593, "c": 17.843}, "sites": [["Si", "4c", 0, 0.25, 0.0614], ["Si", "4c", 0, 0.25, 0.8122], ["S", "4a", 0.7284, 0, 0.25], ["S", "4b", 0.25, 0.488, 0], ["S", "8d", 0.237, 0.0214, 0.1282]], "relaxed_in": "r²SCAN", "starting_structure": "a calculated one from the Open Quantum Materials Database"}, "values": {"band_gap_eV": 3.52, "gap_type": "indirect", "valence_top_at": "near k = (0.4, 0, 0.01)", "conduction_bottom_at": "near k = (0.12, 0, 1)", "least_direct_gap_eV": 3.8, "least_direct_gap_at": "near k = (0.12, 0, 1)", "band_gap_with_spin_orbit_eV": 3.51}, "ground_state": {"method": "r²SCAN", "program": "dft", "energy_above_hull_meV_per_atom": 62, "band_gap_eV": 2.84, "magnetic_order": "none"}, "notes_on_the_results": {"notes": ["The gap with spin–orbit coupling is HSE06's, less the 0.01 eV that the coupling takes from the gap in r²SCAN on this structure.", "The remaining notes are on the crystal's structure and ground state.", "The crystal lies 62 meV per atom above another structure of this formula, one built by analogy with a form of GeS₂, in space group P2_1/c, whose strongest bonds, judged by their lengths, form layers.", "Another structure of this formula, a measured one (COD 1010272) in space group Ibam, whose strongest bonds, judged by their lengths, form chains, lies 60 meV per atom below the crystal."]}, "run_times": {"this_property": ["HSE06 single point with band energies (12 atoms, 48 k-points, bands at 6 k-points): 17 s on 16 vCPUs (AMD EPYC).", "r²SCAN+SOC single point with band energies (12 atoms, 36 k-points, with a search for the band edges over many further k-points): 22 s on 16 vCPUs (AMD EPYC).", "Together these used 10 vCPU-minutes.", "Of these, the runs added for a study of the band edges with spin–orbit coupling (methods run: r²SCAN+SOC) used 5.9 vCPU-minutes.", "A calculation may also rest on runs that weren't added for it."]}}